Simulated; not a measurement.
{"material": "AlN with Mg on 12.5% of the cation sites and compensating vacancies on 4.17% of the N sites, stress-free", "series": ["AlN with 3n Mg on cation sites and n anion vacancies, in a cell of 48 formula units, stress-free: the number n changes", "Wurtzites with 6 Mg on cation sites and 2 anion vacancies, in a cell of 48 formula units, stress-free: the host changes", "AlN with 6 X on cation sites and 2 anion vacancies, in a cell of 48 formula units, stress-free: the element X changes"], "method": "Plane-wave PAW DFT in our DFT code, with static nuclei, in a neutral periodic cell of 48 formula units, Al42Mg6N46. Structures were searched with the learned potential PET-MAD, which also proposed the steps, and relaxed on r²SCAN+rVV10's forces at the k-point (¼, ¼, ¼). Values in r²SCAN, PBEsol and LDA are each relaxed again in that functional, on its own lattice, and HSE06's are single points on the r²SCAN+rVV10 structures. Energies, gaps and charges are taken on four k-points that include Γ, after a search for lower electronic states, which also tries spin in the main method, and in the others if the gap is narrow. A gap is between the last filled and the first empty level there, a defect's included. The smooth cutoff is centred at 570 eV, or 510 eV in HSE06. The cell's size and c/a are free, and it keeps its hexagonal shape. The cations are in one fixed quasi-random arrangement. Coordinations are Hoppe's effective ones, with their weighted bond lengths. The dopants' and vacancies' sites aren't searched again in the reversed state, so it can differ in energy. Uniform reversal is a climbing elastic band on which the columns of atoms along c are held in step. The atoms are otherwise free. A barrier is its top over the starting state. That top wasn't tested for a second unstable direction, so a lower way may lie beside it. The polarisation is half the charge that a reversal moves along c, by Berry phases. Those phases, and the images' and the reversed state's energies, are at (¼, ¼, ¼). The steepest slope is the field along c at which the band's own path would run downhill throughout. Nothing is relaxed in a field, so it only estimates the intrinsic coercive field. Real films switch by nuclei and moving walls, at lower fields. The free path holds no atoms, and its barrier depends on the cell's size. It was searched with PET-MAD, on which its way between the saddles rests. The other methods have only the saddle that is highest in the main one.", "known_errors": ["The checks against measurements give mean differences, for r²SCAN+rVV10 unless another method is named. Our marks were set beforehand. A value's is in brackets, and changes between compositions or stresses have to be within 50% of their size, with 80% going the right way.", "The polarisation, against the remanent one of AlScN, AlBN, AlYN, AlGdN, GaScN and ZnMgO films: 7% off on 15 values (mark 10%); the changes are 37% off; 6 of 6 go the right way. This met our marks.", "The steepest slope of a uniform reversal's energy against its polarisation, in stress-free cells, against alloy films' coercive fields: 4.0 times as large on 9 values (mark 50%). This missed our marks. In clamped AlScN it's 6 times. Films switch by nuclei and moving walls.", "That slope's relative changes, against those of coercive fields: the changes are 39% off; 12 of 14 go the right way. This met our marks.", "Barriers have no measured values. Other dopants weren't checked, nor the effects of vacancies.", "VASP's r²SCAN+rVV10 differs by 1% on 6 barriers (of 228 meV per formula unit on average).", "In undoped crystals, on 24 barriers (of 409 meV per formula unit on average), the differences from the RPA are 3% for r²SCAN+rVV10, 4% for r²SCAN, 8% for PBEsol, 4% for LDA and 2% for HSE06.", "The free path is searched twice, the second time harder, and the lower sound one is kept. ", "Our DFT code warns that the Berry phases' mesh is coarse, but 2×2×4 k-points changed 7 polarisations by 0.2% at most.", "Another quasi-random arrangement of the dopants changed 12 uniform barriers by 4% on average, and 19 meV per formula unit at most."], "starting_state": {"r²SCAN+rVV10": {"a_A": 3.147, "c_A": 5.002, "c_over_a": 1.589, "mean_u": 0.3873, "least_and_most_buckling_of_a_column_A": [0.07, 0.67], "volume_per_cation_site_A3": 21.45, "by_element": {"Al": {"coordination": 3.9, "bond_A": 1.889, "bader_charge_e": 2.49}, "Mg": {"coordination": 3.2, "bond_A": 1.994, "bader_charge_e": 1.66}, "N": {"coordination": 3.9, "bond_A": 1.897, "bader_charge_e": -2.49}}}, "gap_eV": {"r²SCAN+rVV10": 1.2, "HSE06": 1.85}}, "uniform_reversal": {"by the layered hexagonal structure": {"motion": "Each buckled layer flattens, and buckles the other way.", "barrier_meV_per_formula_unit": {"r²SCAN+rVV10": 146.8, "r²SCAN": 155.4, "PBEsol": 125.0, "LDA": 122.6, "HSE06": 148.8}, "polarisation_uC_per_cm2": {"r²SCAN+rVV10": 120.4, "r²SCAN": 120.4}, "no_polarisation": {"PBEsol": "The gap falls under 0.15 eV on this route.", "LDA": "The gap falls under 0.15 eV on this route."}, "steepest_slope_as_a_field_there_and_back_MV_per_cm": {"r²SCAN+rVV10": [22.8, 22.7], "r²SCAN": [23.8, 23.7]}, "reversed_state's_energy_meV_per_formula_unit": {"r²SCAN+rVV10": 11.7, "r²SCAN": 11.5, "PBEsol": 11.4, "LDA": 11.8}, "r²SCAN+rVV10": {"anions'_mean_travel_against_the_cations_A": 1.128, "effective_charge_of_an_anion_over_that_travel_e": -2.98, "images": {"charge_switched_uC_per_cm2": [0.0, 6.6, 16.8, 32.4, 54.2, 82.3, 125.3, 163.2, 189.0, 209.0, 223.5, 233.8, 240.9], "energy_meV_per_formula_unit": [0.0, 11.3, 42.1, 85.1, 122.4, 136.7, 131.2, 146.7, 131.4, 94.4, 53.6, 23.0, 11.7], "largest_force_left_eV_per_A": 0.08}}, "top": {"r²SCAN+rVV10": {"a_A": 3.291, "c_A": 4.324, "c_over_a": 1.314, "mean_u": 0.5353, "least_and_most_buckling_of_a_column_A": [-0.18, 0.13], "volume_per_cation_site_A3": 20.28, "by_element": {"Al": {"coordination": 4.1, "bond_A": 1.916, "bader_charge_e": 2.51}, "Mg": {"coordination": 3.7, "bond_A": 2.025, "bader_charge_e": 1.68}, "N": {"coordination": 4.2, "bond_A": 1.925, "bader_charge_e": -2.51}}}, "gap_eV": {"r²SCAN+rVV10": 0.37, "HSE06": 0.96}}}}, "lowest_free_path_found": {"search": "PET-MAD relaxed 10 paths, towards 1 reversed state. The one that was kept, by its r²SCAN+rVV10 top, began as the route by the layered hexagonal structure, taken by single columns. It has 20 high summits in PET-MAD, of which r²SCAN+rVV10 refined 1.", "barrier_meV_per_formula_unit": {"r²SCAN+rVV10": 72.0, "r²SCAN": 69.6, "PBEsol": 70.5, "LDA": 73.1, "HSE06": 70.3}, "r²SCAN+rVV10": {"barrier_eV_per_cell": 3.46, "barrier_over_the_lowest_uniform_one": 0.49, "columns_at_the_top": {"under a fifth of the way": 4, "on their way": 2, "over four fifths of the way": 18}}, "top": {"r²SCAN+rVV10": {"a_A": 3.159, "c_A": 5.036, "c_over_a": 1.594, "mean_u": 0.5648, "least_and_most_buckling_of_a_column_A": [-0.67, 0.64], "volume_per_cation_site_A3": 21.76, "by_element": {"Al": {"coordination": 3.8, "bond_A": 1.884, "bader_charge_e": 2.49}, "Mg": {"coordination": 3.3, "bond_A": 1.991, "bader_charge_e": 1.67}, "N": {"coordination": 3.9, "bond_A": 1.894, "bader_charge_e": -2.49}}}, "gap_eV": {"r²SCAN+rVV10": 1.07, "HSE06": 1.73}}}, "changes": {"from": "AlN, stress-free", "the barrier to uniform reversal by the layered hexagonal structure, in meV per formula unit": {"r²SCAN+rVV10": -79.4, "r²SCAN": -79.4, "PBEsol": -69.5, "LDA": -71.5, "HSE06": -74.8, "methods_agree_on_the_sign": "yes"}, "the barrier on the lowest free path found, in meV per formula unit": {"r²SCAN+rVV10": -23.0, "r²SCAN": -21.8, "PBEsol": -22.0, "LDA": -22.9, "HSE06": -21.7, "methods_agree_on_the_sign": "yes"}, "the polarisation that reverses by the layered hexagonal structure, in μC/cm²": {"r²SCAN+rVV10": -14.6, "r²SCAN": -14.3, "methods_agree_on_the_sign": "yes among these, but there is no value in PBEsol and LDA"}}, "r²SCAN+rVV10_structure_at_the_top_by_the_layered_hexagonal_structure": {"cell_A": [[9.874, 0.0, 0.0], [0.0, 11.402, 0.0], [0.0, 0.0, 8.648]], "fractional_positions": {"Al": "0.0016 0.9998 0.9652; 0.1691 0.2430 0.9587; 0.0003 0.1651 0.2112; 0.1650 0.4145 0.1984; 0.9983 0.0002 0.4597; 0.1656 0.2517 0.4666; 0.9955 0.1635 0.7135; 0.1363 0.4016 0.7249; 0.9937 0.5049 0.9681; 0.1637 0.7540 0.9551; 0.0080 0.6709 0.2108; 0.1678 0.9170 0.2185; 0.0050 0.5028 0.4586; 0.1655 0.7508 0.4703; 0.9967 0.6686 0.7150; 0.1623 0.9199 0.7057; 0.3334 0.9983 0.9643; 0.4998 0.2450 0.9605; 0.3303 0.1628 0.2177; 0.4807 0.4003 0.2195; 0.5045 0.2440 0.4602; 0.3327 0.1618 0.7047; 0.3380 0.5038 0.9997; 0.5062 0.7515 0.9672; 0.3300 0.6728 0.2108; 0.4972 0.9196 0.2155; 0.4994 0.7518 0.4575; 0.5049 0.9188 0.7088; 0.6668 0.9980 0.9622; 0.8318 0.2507 0.9703; 0.6675 0.1601 0.2076; 0.6705 0.9974 0.4623; 0.8323 0.2454 0.4545; 0.6684 0.1641 0.7158; 0.8349 0.4144 0.7078; 0.6695 0.5028 0.9403; 0.8349 0.7501 0.9702; 0.8374 0.9200 0.2090; 0.6734 0.5034 0.4945; 0.8414 0.7537 0.4550; 0.6728 0.6753 0.7062; 0.8347 0.9170 0.7162", "Mg": "0.3338 0.9980 0.4631; 0.5079 0.4083 0.6990; 0.3301 0.5027 0.4545; 0.3361 0.6891 0.7170; 0.8470 0.4098 0.2205; 0.6695 0.6836 0.2210", "N": "0.0016 0.0024 0.2290; 0.1646 0.2548 0.2308; 0.9995 0.1674 0.4820; 0.1617 0.4154 0.5089; 0.9980 0.0019 0.7355; 0.1636 0.2410 0.7340; 0.0000 0.1685 0.9823; 0.1744 0.4182 0.9563; 0.0165 0.5053 0.2277; 0.1691 0.7511 0.2338; 0.0001 0.6641 0.4843; 0.1546 0.9136 0.4793; 0.9900 0.5013 0.7402; 0.1527 0.7575 0.7323; 0.0014 0.6676 0.9818; 0.1658 0.9169 0.9859; 0.3319 0.0007 0.2246; 0.5007 0.2415 0.2292; 0.3330 0.1783 0.4782; 0.5180 0.4166 0.4528; 0.3330 0.9976 0.7367; 0.4983 0.2406 0.7325; 0.3333 0.1672 0.9858; 0.5074 0.4192 0.9965; 0.3275 0.4978 0.2122; 0.4878 0.7553 0.2279; 0.3349 0.6726 0.4860; 0.5127 0.9126 0.4811; 0.5184 0.7571 0.7391; 0.3336 0.6650 0.9758; 0.5017 0.9177 0.9840; 0.6685 0.9974 0.2301; 0.8318 0.2372 0.2302; 0.6688 0.1641 0.4842; 0.8344 0.4180 0.4750; 0.6703 0.0009 0.7338; 0.8330 0.2526 0.7349; 0.6667 0.1656 0.9792; 0.8265 0.4195 0.9886; 0.8506 0.7580 0.2310; 0.6716 0.6648 0.4726; 0.8354 0.9174 0.4842; 0.6743 0.5062 0.7264; 0.8345 0.7516 0.7353; 0.6703 0.6600 0.9903; 0.8341 0.9170 0.9806"}}, "run_times": ["one route's r²SCAN+rVV10 relaxations and elastic bands in our DFT code, with starts and steps from PET-MAD (94 atoms): 837 s on 8 vCPUs (AMD EPYC 9755).", "a search for paths with PET-MAD, and its r²SCAN+rVV10 saddles in our DFT code, 2 runs (94 atoms): 1,676 to 6,082 s each on 16 vCPUs (Intel Xeon 6975P-C, Intel Xeon Platinum 8488C).", "r²SCAN+rVV10 single points in our DFT code, with a search for lower electronic states and Bader charges (94 atoms): 495 s on 8 vCPUs (AMD EPYC 9755).", "the phases, bands and saddle relaxed again in r²SCAN, in our DFT code, with steps from PET-MAD (94 atoms): 411 s on 8 vCPUs (AMD EPYC 9755).", "r²SCAN single points in our DFT code, with a search for lower electronic states (94 atoms): 322 s on 8 vCPUs (AMD EPYC 9755).", "the phases, bands and saddle relaxed again in PBEsol, in our DFT code, with steps from PET-MAD (94 atoms): 368 s on 8 vCPUs (AMD EPYC 9755).", "PBEsol single points in our DFT code, with a search for lower electronic states (94 atoms): 194 s on 8 vCPUs (AMD EPYC 9755).", "the phases, bands and saddle relaxed again in LDA, in our DFT code, with steps from PET-MAD (94 atoms): 336 s on 8 vCPUs (AMD EPYC 9755).", "LDA single points in our DFT code, with a search for lower electronic states (94 atoms): 148 s on 8 vCPUs (AMD EPYC 9755).", "HSE06 single points in our DFT code, with a search for lower electronic states (94 atoms): 93 s on one H100.", "r²SCAN+rVV10 single points in our DFT code, with a search for lower electronic states and Berry phases (94 atoms): 137 s on 8 vCPUs (AMD EPYC 9755).", "r²SCAN single points in our DFT code, with a search for lower electronic states and Berry phases (94 atoms): 150 s on 8 vCPUs (AMD EPYC 9755).", "PBEsol single points in our DFT code, with a search for lower electronic states and Berry phases (94 atoms): 228 s on 8 vCPUs (AMD EPYC 9755).", "LDA single points in our DFT code, with a search for lower electronic states and Berry phases (94 atoms): 322 s on 8 vCPUs (Intel Xeon Platinum 8124M)."]}